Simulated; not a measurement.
{"formula": "ScTe", "space_group": "P6_3/mmc", "property": "band gap", "method": {"name": "HSE06, without phonons or spin–orbit coupling", "program": "dft", "known_error": "In our tests HSE06 closed several narrow gaps, of up to 0.3 eV, and an optical one of 0.75 eV. A zero can also be false where the real crystal has a lower symmetry."}, "notes": ["The calculation keeps the crystal's symmetry, so it could miss a gap that needs orbitals or charges to order, or atoms to pair."], "values": {"band_gap_eV": 0.0, "band_gap_with_spin_orbit_eV": null}, "structure": {"cell": {"a": 4.116, "c": 6.901}, "sites": [["Sc", "2a", 0, 0, 0], ["Te", "2c", "1/3", "2/3", 0.25]], "relaxed_in": "r²SCAN+rVV10", "starting_structure": "a calculated one from the Materials Project"}, "ground_state": {"method": "r²SCAN+rVV10", "program": "dft", "energy_above_hull_meV_per_atom": 0, "band_gap_eV": 0.0, "band_gap_with_spin_orbit_eV": 0.0, "magnetic_order": "none"}, "notes_on_the_results": {"notes": ["HSE06 with spin–orbit coupling wasn't run, since so plain a metal would have no gap with it either.", "The remaining notes are on the crystal's structure and ground state.", "Another structure of this formula, a measured one (COD 2018282) in space group P6_3/mmc too but with its atoms arranged differently, lies 17 meV per atom above the crystal."]}, "run_times": {"this_property": ["HSE06 single point with band energies (4 atoms, 196 k-points, bands at 7 k-points): 40 s on 16 vCPUs (AMD EPYC)."]}}